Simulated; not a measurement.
{"formula": "Ca4RhCu", "space_group": "C2/c", "property": "orbital make-up of the electronic states", "method": {"name": "r²SCAN, with Löwdin's projections of the states", "program": "our DFT code", "known_error": "In our tests on 61 crystals, our DFT code and VASP agreed within 0.05 eV on a centre and 1 point on a share nine times in ten, but another choice of orbitals often changes a share by 10 to 60% of itself, and typically moves a centre by 0.1 eV, or by 0.3 for an early metal's d and 0.7 for a metal's p."}, "notes": ["Our DFT code projects the states on free atoms' orbitals, made orthogonal by Löwdin's method, and our own script averages over energy, so counts and shares are approximate.", "A shell's centre is the mean energy of the middle 80% of its filled states, over all its element's atoms, and its marks are the means around their 10% and 90% points. Its count includes its share of the bonds, so a formally empty shell has one too.", "Energies are from the Fermi level, and states are counted down to −12 eV. A shell may have gaps between its marks, so its centre is a mean and needn't be a level. Weight in a distant band can pull a mark far out, and the centre too.", "Densities of states are of both spins, and are converged to about 5%, except beside narrow peaks and in dips. Those at the Fermi level are averaged over about 0.1 eV, so beside a steep edge they take in its tail.", "The empty d shell of Ca is projected on for the shares, and not for the counts.", "The d shell of Ca is wide enough to take in part of the neighbours' states, so its weight at the Fermi level can be too high."], "caution": "Some of these results are doubtful; see the notes after them.", "structure": {"cell": {"a": 9.282, "b": 13.577, "c": 6.459, "beta": 124.07}, "sites": [["Ca", "8f", 0.1232, 0.1733, 0.0959], ["Ca", "8f", 0.2055, 0.4397, 0.2699], ["Rh", "4e", 0, 0.0011, 0.25], ["Cu", "4e", 0, 0.6376, 0.25]], "relaxed_in": "r²SCAN", "starting_structure": "a calculated one from the Alexandria database"}, "values": {"filled_shells": {"Rh 4d": {"electrons_per_atom": 9.0, "centre_eV": -1.93, "lower_mark_eV": -2.5, "upper_mark_eV": -1.2}, "Cu 3d": {"electrons_per_atom": 9.9, "centre_eV": -2.87, "lower_mark_eV": -3.0, "upper_mark_eV": -2.7}}, "states_at_the_fermi_level_per_eV_per_atom": 0.53, "mean_states_per_eV_per_atom_in_ranges_from_the_fermi_level": {"−1.5 to 0 eV": 0.6, "−0.3 to 0 eV": 0.49, "0 to 0.3 eV": 0.53, "0 to 1.5 eV": 0.81}, "shares_at_the_fermi_level_percent": {"Ca 3d": 49, "Rh 4d": 6, "Cu 3d": 1, "the rest": 44}, "states_at_the_fermi_level_per_eV_per_atom_of_its_element": {"Ca 3d": 0.39, "Rh 4d": 0.18, "Cu 3d": 0.037}}, "ground_state": {"method": "r²SCAN", "program": "our DFT code", "energy_above_hull_meV_per_atom": 31, "magnetic_order": "none"}, "notes_on_the_results": {"notes": ["Within 1.5 eV of the Fermi level the density of states, per eV and atom and averaged over about 0.1 eV, is highest (1.06) at the upper end of that range. Within 1.5 eV of the Fermi level it is lowest (0.44) at −0.60 eV.", "The rest of the states lies in shells that aren't named, such as most elements' outer s, or in no orbital, as between the atoms. At the Fermi level it is so large that the named shells are a poor description. Most metals' empty p shells aren't projected on, so their neighbours' counts and shares take in part of that weight."]}, "run_times": {"this_property": ["Our DFT code, r²SCAN single point with density of states, 2 runs (12 atoms, 6×6×6 k-mesh, 12×12×12 k-mesh for the density of states): 59 to 72 s each on 16 vCPUs (AMD EPYC).", "Of these, the runs added for the analysis of the shells (methods run: r²SCAN) used 19 vCPU-minutes.", "Of these, the runs added for the analysis of the Fermi level (methods run: r²SCAN) used 16 vCPU-minutes.", "A calculation may also rest on runs that weren't added for it."]}}